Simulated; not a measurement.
{"formula": "CsBeF3", "space_group": "Pnma", "property": "effective masses", "method": {"name": "r²SCAN without spin–orbit coupling or phonons, as the bare bands' conductivity masses, averaged over each edge's carriers at 300 K", "program": "The DFT code and BoltzTraP2 26.3.1", "known_error": "We have no test on bands as narrow as its holes', whose masses depend strongly on the functional, and whose real carriers often hop as small polarons, while in our tests the electrons' masses of 12 semiconductors were 8% off HSE06's."}, "notes": ["A carrier's mass is the harmonic mean over directions.", "The distance to the next band is the least at one k-point, among the states within 0.1 eV of the edge.", "Coordinates of k are in the reciprocal axes of the conventional cell.", "The remaining notes are on the crystal's structure and ground state.", "The gap of a halide in r²SCAN is typically 25 to 35% too narrow, by our tests."], "structure": {"cell": {"a": 4.823, "b": 6.047, "c": 12.523}, "sites": [["Cs", "4c", 0.2337, 0.25, 0.105], ["Be", "4c", 0.319, 0.25, 0.8203], ["F", "4c", 0.1409, 0.25, 0.7135], ["F", "8d", 0.2368, 0.5392, 0.382]], "relaxed_in": "r²SCAN", "starting_structure": "a calculated one from the Materials Cloud three-dimensional crystals database, as copied in the data set Massive Atomic Diversity"}, "values": {"electron_mass_mₑ": 0.53, "electron_masses_by_direction_mₑ": {"along c": 0.47, "along b": 0.56, "along a": 0.57}, "electron_density_of_states_mass_mₑ": 0.53, "effective_density_of_conduction_states_at_300_K_per_cm3": 9.7e+18, "conduction_bottom_at": "Γ", "distance_to_the_next_conduction_band_eV": 0.98, "hole_mass_mₑ": 10, "hole_masses_by_direction_mₑ": {"along b": 5.2, "along a": 14, "along c": 29}, "hole_density_of_states_mass_mₑ": 18, "effective_density_of_valence_states_at_300_K_per_cm3": 1.9e+21, "valence_top_at": "near k = (0.02, 0.46, 0.06)", "distance_to_the_next_valence_band_eV": 0.0}, "ground_state": {"method": "r²SCAN", "program": "dft", "energy_above_hull_meV_per_atom": 0, "magnetic_order": "none"}, "notes_on_the_results": {"notes": ["The remaining notes are on the crystal's structure and ground state.", "The crystal's relaxation began in space group P2_12_12_1 with 20 atoms in the primitive cell, and ended within 0.03 Å of the higher symmetry of space group Pnma."]}, "run_times": {"this_property": ["r²SCAN single point with band energies, 5 runs (20 atoms, 24 k-points): from 10 s (bands at 40 k-points) to 21 s (bands at 320 k-points) on 16 vCPUs (AMD EPYC), summing to 72 s.", "r²SCAN single point with band energies, 2 runs (20 atoms, 24 k-points): 9 s (bands at 1 k-point) and 18 s (bands at 21 k-points) on 4 vCPUs (AMD EPYC).", "BoltzTraP2, band interpolation and Boltzmann transport (20 atoms, 14 bands, 372 irreducible k-points): 20 s on 4 vCPUs (AMD EPYC).", "Together these used 22 vCPU-minutes."]}}